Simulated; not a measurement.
{"series": "Loss of CO from Pt(CO)3Z (Z neutral) as a neutral molecule, in the gas", "what_changes": "the ligand Z, which stays", "about": "These values are gathered from the members' own records, and the series may have further members that aren't given here. A pair of members is compared in the methods that have both. The methods disagree on it if two put it in opposite orders, each by more than any stated margin, and it's otherwise too close to tell if one is within that margin. Signs are counted likewise. A percentage is null where the mean size is within the margin. Agreement between methods doesn't show that they're right.", "quantities": [{"quantity": "the reaction's enthalpy at 298 K, in kJ/mol", "methods_and_checks": ["Single points, in Gaussian bases, on PBE0-D3(BJ) structures, with shared vibrational and spin–orbit terms. CCSD(T) is in a triple-zeta basis, with MP2's correction to quadruple zeta. A member may never have been made. The check that follows covers only the members that are marked as within it. On 25 measured binding enthalpies of neutral ligands (mostly CO on transition metals, and amines and ethers on group 13), ωB97M-V is off by a mean of 13 kJ/mol (12%), and misses the marks that were set beforehand."], "members": [{"member": "Pt(C2H4)(CO)3 (Z = C2H4, ethylene)", "ωB97M-V": 4.9, "PBE0-D3(BJ)": 20.6, "r²SCAN-D4": 31.5, "ωB97M(2)": 15.8, "CCSD(T)": 2.0}, {"member": "Pt(vtms)(CO)3 (Z = vtms, vinyltrimethylsilane)", "ωB97M-V": 5.3, "PBE0-D3(BJ)": 20.6, "r²SCAN-D4": 31.4, "ωB97M(2)": 15.0, "CCSD(T)": 1.5}, {"member": "Pt(CO)4 (Z = CO, carbonyl)", "ωB97M-V": 46.6, "PBE0-D3(BJ)": 63.1, "r²SCAN-D4": 71.3, "ωB97M(2)": 59.9, "CCSD(T)": 45.8}, {"member": "Pt(CO)3(CNMe) (Z = CNMe, methyl isocyanide)", "ωB97M-V": 45.6, "PBE0-D3(BJ)": 62.3, "r²SCAN-D4": 70.7, "ωB97M(2)": 58.5, "CCSD(T)": 44.5}, {"member": "Pt(CO)3(PF3) (Z = PF3, trifluorophosphine)", "ωB97M-V": 60.1, "PBE0-D3(BJ)": 77.4, "r²SCAN-D4": 85.8, "ωB97M(2)": 72.8, "CCSD(T)": 58.5}, {"member": "Pt(CO)3(PH3) (Z = PH3, phosphine)", "ωB97M-V": 55.9, "PBE0-D3(BJ)": 74.6, "r²SCAN-D4": 83.4, "ωB97M(2)": 68.2, "CCSD(T)": 54.1}, {"member": "Pt(CO)3(PMe3) (Z = PMe3, trimethylphosphine)", "ωB97M-V": 60.3, "PBE0-D3(BJ)": 79.6, "r²SCAN-D4": 89.3, "ωB97M(2)": 72.1, "CCSD(T)": 57.9}, {"member": "Pt(CO)3(PEt3) (Z = PEt3, triethylphosphine)", "ωB97M-V": 61.6, "PBE0-D3(BJ)": 81.4, "r²SCAN-D4": 90.2, "ωB97M(2)": 72.8, "CCSD(T)": 58.6}, {"member": "Pt(CO)3(NH3) (Z = NH3, ammine)", "ωB97M-V": 56.3, "PBE0-D3(BJ)": 74.8, "r²SCAN-D4": 85.8, "ωB97M(2)": 63.7, "CCSD(T)": 50.5}, {"member": "Pt(CO)3(NMe3) (Z = NMe3, trimethylamine)", "ωB97M-V": 58.9, "PBE0-D3(BJ)": 77.5, "r²SCAN-D4": 87.1, "ωB97M(2)": 64.1, "CCSD(T)": 51.0}, {"member": "Pt(CO)3(py) (Z = py, pyridine)", "ωB97M-V": 55.7, "PBE0-D3(BJ)": 72.3, "r²SCAN-D4": 81.3, "ωB97M(2)": 61.9, "CCSD(T)": 48.8}, {"member": "Pt(CO)3(SMe2) (Z = SMe2, dimethyl sulfide)", "ωB97M-V": 52.6, "PBE0-D3(BJ)": 70.3, "r²SCAN-D4": 80.5, "ωB97M(2)": 62.2, "CCSD(T)": 49.3}], "agreement": {"margin": 4.0, "all methods": {"on_each_member's_sign": {"agree": 10, "disagree": 0, "too_close_to_tell": 2}, "on_each_pair's_order": {"agree": 39, "disagree": 0, "too_close_to_tell": 27}}, "PBE0-D3(BJ) against ωB97M-V": {"on_each_member's_sign": {"agree": 12, "disagree": 0}, "on_each_pair's_order": {"agree": 46, "disagree": 0, "too_close_to_tell": 20}, "mean_difference": 17.6, "mean_absolute_difference_as_percent_of_the_mean_size": 37.4, "mean_absolute_difference_in_changes_between_members_as_percent_of_their_mean_size": 8.7}, "r²SCAN-D4 against ωB97M-V": {"on_each_member's_sign": {"agree": 12, "disagree": 0}, "on_each_pair's_order": {"agree": 46, "disagree": 0, "too_close_to_tell": 20}, "mean_difference": 27.0, "mean_absolute_difference_as_percent_of_the_mean_size": 57.6, "mean_absolute_difference_in_changes_between_members_as_percent_of_their_mean_size": 9.9}, "ωB97M(2) against ωB97M-V": {"on_each_member's_sign": {"agree": 12, "disagree": 0}, "on_each_pair's_order": {"agree": 40, "disagree": 0, "too_close_to_tell": 26}, "mean_difference": 10.3, "mean_absolute_difference_as_percent_of_the_mean_size": 21.9, "mean_absolute_difference_in_changes_between_members_as_percent_of_their_mean_size": 16.0}, "CCSD(T) against ωB97M-V": {"on_each_member's_sign": {"agree": 10, "disagree": 0, "too_close_to_tell": 2}, "on_each_pair's_order": {"agree": 43, "disagree": 0, "too_close_to_tell": 23}, "mean_difference": -3.44, "mean_absolute_difference_as_percent_of_the_mean_size": 7.3, "mean_absolute_difference_in_changes_between_members_as_percent_of_their_mean_size": 13.3}}}, {"quantity": "the length of the bond that breaks, in Å", "methods_and_checks": ["Relaxed in PBE0-D3(BJ), in the DFT code. On 33 measured gas-phase bond lengths, PBE0-D3(BJ) is off by a mean of 0.009 Å (0.5%), and passes the marks that were set beforehand."], "members": [{"member": "Pt(C2H4)(CO)3 (Z = C2H4, ethylene)", "PBE0-D3(BJ)": 1.949}, {"member": "Pt(vtms)(CO)3 (Z = vtms, vinyltrimethylsilane)", "PBE0-D3(BJ)": 1.937}, {"member": "Pt(CO)4 (Z = CO, carbonyl)", "PBE0-D3(BJ)": 1.951}, {"member": "Pt(CO)3(CNMe) (Z = CNMe, methyl isocyanide)", "PBE0-D3(BJ)": 1.935}, {"member": "Pt(CO)3(PF3) (Z = PF3, trifluorophosphine)", "PBE0-D3(BJ)": 1.949}, {"member": "Pt(CO)3(PH3) (Z = PH3, phosphine)", "PBE0-D3(BJ)": 1.932}, {"member": "Pt(CO)3(PMe3) (Z = PMe3, trimethylphosphine)", "PBE0-D3(BJ)": 1.926}, {"member": "Pt(CO)3(PEt3) (Z = PEt3, triethylphosphine)", "PBE0-D3(BJ)": 1.924}, {"member": "Pt(CO)3(NH3) (Z = NH3, ammine)", "PBE0-D3(BJ)": 1.914}, {"member": "Pt(CO)3(NMe3) (Z = NMe3, trimethylamine)", "PBE0-D3(BJ)": 1.912}, {"member": "Pt(CO)3(py) (Z = py, pyridine)", "PBE0-D3(BJ)": 1.915}, {"member": "Pt(CO)3(SMe2) (Z = SMe2, dimethyl sulfide)", "PBE0-D3(BJ)": 1.925}]}]}